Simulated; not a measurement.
{"formula": "In2TeO6", "space_group": "P321", "property": "point defect", "of": {"defect": "Mg on In's site", "site": ["In", "3f", 0.7065, 0, 0.5]}, "method": {"name": "r²SCAN supercell at one k-point, searched from several starting structures in PBEsol, relaxed in VASP, given its energies by single points in our DFT code, corrected for its size, and set against HSE06's band edges", "program": "VASP 6.6.1 for the supercells' structures, with our DFT code for their energies, our DFT code for the band edges and the permittivity, and pydefect 0.10.1 for the correction", "known_error": "Twenty-four acceptors' levels were 0.26 eV from measured ones on average, and mostly too deep, and localised holes were up to 0.8 eV too deep; formation energies were 0.5 eV off for Schottky and Frenkel pairs, nearly all in halides, and a like calculation of neutral oxygen vacancies was 0.8 eV off. All those tests but the oxygen vacancies' had VASP's energies for the supercells, and not our DFT code's. The cells weren't relaxed again in our DFT code, which would usually change the energies only slightly. A capture's relaxation and emission peak are more sensitive to that."}, "notes": ["Charges from +1 to −1 were calculated, in a supercell of 81 atoms whose images lie 10.2 Å apart. There, at one mean-value k-point, away from Γ, VASP relaxed eleven defect structures with PBEsol, and then, with r²SCAN, the best at each charge that the defect held. A relaxation stops, often at its first step in the second functional, once it is predicted to gain under 4 meV more in the first or 8 meV in the second, and that gain is counted. One that runs out of steps may have up to 50 meV left. The size correction (after Kumagai and Oba) uses a static permittivity of 11.3 to 11.7 by axis. Of two sites it is on the one that is lowest at a charge of −1, by 0.21 eV in PBEsol. Its other charges were started only there, and on another site its levels may differ.", "The remaining notes are on the crystal's structure and ground state.", "The gap of an oxide of Zn, Cd, In or tetravalent Sn in r²SCAN is often half the real one."], "caution": "Some of these results are doubtful; see the notes after them.", "structure": {"cell": {"a": 8.923, "c": 4.845}, "sites": [["In", "3e", 0.3698, 0, 0], ["In", "3f", 0.7065, 0, 0.5], ["Te", "1a", 0, 0, 0], ["Te", "2d", "1/3", "2/3", 0.4913], ["O", "6g", 0.0864, 0.2059, 0.2194], ["O", "6g", 0.1285, 0.5887, 0.2677], ["O", "6g", 0.2206, 0.46, 0.7148]], "relaxed_in": "r²SCAN", "starting_structure": "a calculated one from the Materials Project"}, "values": {"host_band_gap_eV": 3.09, "stable_charges": [0, -1], "further_charges_may_be_stable": true, "transition_levels": [{"charges": "0/-1", "above_valence_band_eV": 1.27, "below_conduction_band_eV": 1.81, "kind": "hole localised at the defect"}], "formation_energy_with_fermi_level_at_valence_band_top_eV": {"+1": null, "0": 1.7, "-1": 2.98}, "formation_energy_with_fermi_level_in_mid_gap_eV": 1.43, "growth_for_these_energies": {"favours_the_defect": "most", "chemical_potentials_from_elements_at_0_K_eV": {"Mg": -5.21, "In": -3.25}, "in_equilibrium_with": ["O₂ gas at 1000 K and 1 bar", "solid Mg₃TeO₆ from the Materials Project", "solid Mg₂Te₃O₈ from the Materials Project"]}, "unpaired_electrons": {"0": 1, "-1": 0}, "capture_of_a_carrier": {"charge_before": 0, "captures": "electron", "zero_phonon_line_eV": 1.81, "relaxation_energy_eV": 1.13, "mean_phonon_energy_meV": 52, "huang_rhys_factor": 21.6, "classical_barrier_to_nonradiative_capture_eV": 0.1, "emission_peak_if_radiative_eV": 0.68, "emission_width_at_300_K_eV": 0.65}}, "ground_state": {"method": "r²SCAN", "program": "our DFT code", "energy_above_hull_meV_per_atom": 0, "magnetic_order": "none"}, "notes_on_the_results": {"notes": ["Aligned by the mean electrostatic potential, HSE06's valence-band top lies 0.82 eV below r²SCAN's, and its conduction-band bottom 0.24 eV above r²SCAN's, whose gap is 2.03 eV with the supercell's settings. These values leave out spin–orbit coupling, which hardly changes the ground state's gap. Unless it is said below, a deep level stays put while those edges move, so its depth changes by that edge's shift.", "The formation energies and levels are from single points in our DFT code with r²SCAN, at the same k-point, on the structures that VASP relaxed: the perfect cell's and the defect's at charges of +1, 0 and −1, and also as the trapped hole distorts it. The elements' energies are our DFT code's too, as the chemical potentials are. The structures, the spins, the orbitals that decide which states count and the relaxation that follows a capture are VASP's. So are r²SCAN's own gap and band edges above, and the energy by which the perfect crystal traps a carrier, which therefore compares only roughly with the energies here.", "At the level (0/−1) the hole is localised on a single O (one with 1 In, 1 Mg and 1 Te neighbours). Its energy is taken from the orbital that it empties, in the distorted cell with that orbital filled, since r²SCAN would spread it out, and moves with the valence-band top from r²SCAN to HSE06. It isn't known whether the defect can turn positive, since no starting structure put a second hole into the first one's distortion.", "At a charge of −1, it has 6 O at 2.06 to 2.15 Å, where In had 6 O at 2.11 to 2.21 Å. At a charge of 0 the defect has the localised hole. 74% of its orbital is on one O, with 15% on another O nearby. The first O's bond to Te, of 1.91 Å, lengthens by 0.10 Å, its bond to In, of 2.12 Å, lengthens by 0.11 Å, and its bond to Mg, of 2.15 Å, lengthens by 0.11 Å.", "At a charge of +1 it or the atoms near it can rearrange, but the best such structure that was found didn't come out stable: it has 6 O at 2.00 to 2.14 Å, where In had 6 O at 2.11 to 2.21 Å, and one O atom has moved 1.1 Å off its site, and two O have formed a bond of 1.56 Å.", "At a charge of 0 the defect can capture an electron from the conduction-band bottom, which frees 1.81 eV. The atoms then move, by 2.9 amu^½ Å in mass-weighted distance, and give 1.13 eV to phonons, so the emission peaks at 0.68 eV. Of that relaxation, 0.30 eV is the correction for the cell's size, mostly for the ions' polarisation beyond it. The motion and its forces are only those within the cell. By the forces that set off that motion, the phonons' mean energy is 52 meV, and so the Huang–Rhys factor is 22. That makes the band 0.57 eV wide at half its height in the cold, and 0.65 eV at 300 K. The two states' parabolas cross 0.10 eV up, which is the classical barrier to capture without light. Any error in HSE06's gap passes into these energies. Stiff modes rule the phonons' mean energy, so the Huang–Rhys factor is a lower bound. In our tests in GaN, this method's emission peaks were 0.15 to 0.9 eV too low.", "By this method a hole also traps itself in the perfect crystal, by 0.70 eV, so no more than the rest of its depth binds it to the defect.", "O₂ is taken as no richer than at 1000 K and 1 bar, and all else is at 0 K. With the Fermi level less than 0.11 eV below the conduction-band bottom its energy is below zero, so it would form until it had pushed the Fermi level back.", "Only the nearest neighbours are listed, so longer bonds may be left out. HSE06 often makes so wide a gap too narrow, by a few tenths of an eV or, in the widest, by over 2 eV, so levels may lie further from one edge or both than is given, and one just inside the true gap may be missed. The edges' error also passes into the formation energies of charged states, and of those with a shallow or localised carrier.", "With two or more holes, this defect may have a lower structure than the search found, since two O atoms can then bond, and not every pair was tried. So the values that this is likeliest to change aren't given, and the others are for the structures that were found.", "The remaining notes are on the crystal's structure and ground state.", "An estimate puts this formula's other structure higher. It rests on a stored DFT result in our DFT code's r²SCAN+rVV10, shifted by a fit to the scale of our DFT code's r²SCAN. Only the shift depends on a structure that a learned potential relaxed."]}, "run_times": {"this_property": ["Our DFT code, r²SCAN single point, 6 runs: from 20 s (27 atoms, 36 k-points) to 2.5 min (81 atoms, 1 k-point, spin-polarised) on 4 vCPUs (Intel Xeon), summing to 6.1 min.", "Our DFT code, HSE06 single point with band energies (27 atoms, 36 k-points, bands at 1 k-point): 66 s on 16 vCPUs (AMD EPYC).", "Our DFT code, r²SCAN single point with band energies (27 atoms, 72 k-points, bands at 4 k-points): 27 s on 4 vCPUs (Intel Xeon 6975P-C).", "Our DFT code, r²SCAN DFPT Γ-point phonons, permittivity and Born charges with their ground state (27 atoms, 45 k-points, further k-points of its own for the field's response): 2.2 min on 16 vCPUs (AMD EPYC).", "pydefect, finite-size charge corrections, 20 runs: 2 to 5 s each on 4 vCPUs (AMD EPYC), summing to 55 s.", "Our DFT code, r²SCAN single point with band energies (27 atoms, 72 k-points, bands at 13 k-points): 35 s on 4 vCPUs (Intel Xeon).", "Its runs, timed or not, include those on the perfect crystal, and any on an element, but not those behind its hull of competing phases."]}}